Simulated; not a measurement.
{"formula": "MgPd14Al", "space_group": "P4/mmm", "property": "electric field gradients and quadrupole couplings", "method": {"name": "r²SCAN", "program": "our DFT code", "known_error": "In our tests on 74 crystals, 83 quadrupole couplings of various elements lay typically 10% from the measured ones, and within 25% four times in five, though small ones can be far off."}, "notes": ["The gradients are for atoms at rest. Vzz is the tensor's principal value of largest size. A coupling is the size of eQVzz/h, for the isotope's tabulated quadrupole moment Q (Stone, IAEA, INDC(NDS)-0833, 2021). A site's number counts its element's sites in the structure's order."], "caution": "Some of these results are doubtful; see the notes after them.", "values": {"sites": {"Mg": {"Vzz_1e21_V_per_m2": -0.13, "asymmetry": 0.0, "isotope": "25Mg", "quadrupole_coupling_size_MHz": 0.604, "highest_NQR_line_MHz": 0.181}, "Pd1": {"Vzz_1e21_V_per_m2": -3.21, "asymmetry": 0.0, "isotope": "105Pd", "quadrupole_coupling_size_MHz": 51.2, "highest_NQR_line_MHz": 15.4}, "Pd2": {"Vzz_1e21_V_per_m2": -3.47, "asymmetry": 0.0, "isotope": "105Pd", "quadrupole_coupling_size_MHz": 55.3, "highest_NQR_line_MHz": 16.6}, "Pd3": {"Vzz_1e21_V_per_m2": null}, "Pd4": {"Vzz_1e21_V_per_m2": -2.39, "asymmetry": 0.17, "isotope": "105Pd", "quadrupole_coupling_size_MHz": 38.2, "highest_NQR_line_MHz": 11.4}, "Pd5": {"Vzz_1e21_V_per_m2": 0.97, "asymmetry": 0.28, "isotope": "105Pd", "quadrupole_coupling_size_MHz": 15.5, "highest_NQR_line_MHz": 4.6}, "Al": {"Vzz_1e21_V_per_m2": -0.37, "asymmetry": 0.0, "Vzz_axis": "along c", "isotope": "27Al", "quadrupole_coupling_size_MHz": 1.31, "highest_NQR_line_MHz": 0.393}}}, "structure": {"cell": {"a": 5.529, "c": 7.772}, "sites": [["Mg", "1a", 0, 0, 0], ["Pd", "1b", 0, 0, 0.5], ["Pd", "1d", 0.5, 0.5, 0.5], ["Pd", "2e", 0, 0.5, 0.5], ["Pd", "2f", 0, 0.5, 0], ["Pd", "8r", 0.2523, 0.2523, 0.2448], ["Al", "1c", 0.5, 0.5, 0]], "relaxed_in": "r²SCAN", "starting_structure": "a calculated one from the Alexandria database"}, "ground_state": {"method": "r²SCAN", "program": "our DFT code", "energy_above_hull_meV_per_atom": 16, "magnetic_order": "none"}, "notes_on_the_results": {"notes": ["In 10²¹ V/m², Vzz comes out as −0.34 (asymmetry 0.60) at Pd3. That isn't given as a value, since it changes much with the k-points.", "By Löwdin's projections, Al's p orbital along the axis of Vzz holds 0.72 electrons, and the two across it 0.71 each on average. These counts move charge from anions to cations, so they compare only between sites with like neighbours, and to about 0.03 electron. In our tests an imbalance of under 0.2 electron followed the gradient poorly.", "The gradient at Pd1, Pd2, Pd4 and Pd5 is what is left of large parts that cancel. In our repeats of gradients over 0.3 × 10²¹ V/m² that passed our other checks, our DFT code's and VASP's sizes differed by over a quarter at 3 of 36 sites of Pd and 12 of 55 of Pt.", "At Mg, Pd1, Pd2, Pd4 and Pd5, a coarser mesh of k-points may change the gradient by up to a quarter, or by 0.04 × 10²¹ V/m² where it is small."]}, "run_times": {"this_property": ["Our DFT code, r²SCAN single point with electric field gradients (16 atoms, 768 k-points): 22 s on 16 vCPUs (Intel Xeon).", "Our DFT code, r²SCAN single point with electric field gradients (16 atoms, 392 k-points): 22 s on 4 vCPUs (AMD EPYC).", "Our DFT code, r²SCAN single point (16 atoms, 864 k-points): 41 s on 16 vCPUs (Intel Xeon).", "Together these used 18 vCPU-minutes."]}}